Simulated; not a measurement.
{"formula": "Cr2NiIr2", "space_group": "C2/m", "property": "magnetic ground state among collinear orders", "method": {"name": "r²SCAN", "program": "dft", "known_error": "On metals of V to Ni other than oxides and halides in our tests, it told rightly whether a magnet has a net moment or is an antiferromagnet in 82 of 96, made strong magnets' net moments 14% too large on average, and gave moments to 13 of 22 that have no magnetic order. Its competing phases and elements may have used any of our builds. Put on one zero, their energies agreed within 0.13 meV per atom in nine of ten, but about one magnetic run in fifty ended in another state."}, "notes": ["The moments are spins alone, and a site's is that within a sphere whose radius is about 0.4 of its atom's shortest bond.", "The values with spin–orbit coupling rest on a further run, with no atom moved and the spins started along c. All the others leave it out.", "r²SCAN puts the magnetic metals Cr, Fe and Co too low in energy beside many of their compounds, so one that has been made can seem unstable, most of all where that element is among its competing phases.", "Plain r²SCAN's moments in the antiferromagnetic metals that we tested were about right where the measured ones are large, but 1 to 2 μB too high where those are about 2 μB or less. Plain r²SCAN also gives moments, small or large, to many metals that have no magnetic order."], "caution": "Some of these results are doubtful; see the notes after them.", "structure": {"cell": {"a": 8.244, "b": 3.72, "c": 5.898, "beta": 134.22}, "sites": [["Cr", "4i", 0.4074, 0, 0.6139], ["Ni", "2a", 0, 0, 0], ["Ir", "4i", 0.2039, 0, 0.7974]], "relaxed_in": "r²SCAN", "starting_structure": "a calculated one from the Alexandria database"}, "values": {"magnetic_order": "antiferromagnetic", "kind_of_order_is_decided_in_this_method": true, "net_moment_μB_per_formula_unit": 0.0, "site_moments_μB": {"Cr": [2.37, -2.37], "Ir": [0.03, -0.03]}, "with_spin_orbit": {"sizes_of_spin_moments_μB": {"Cr": 2.36}}, "without_it_on_the_same_k_points": {"sizes_of_spin_moments_μB": {"Cr": 2.37}}, "list_of_orders": [{"order": "spins opposed in all of the Cr–Cr pairs at 2.62 Å, none at 2.74 Å and none at 3.58 Å", "energy_meV_per_magnetic_atom": -123}, {"order": "the ground state's order (spins opposed in all of the Cr–Cr pairs at 2.62 Å, all at 2.74 Å and all at 3.58 Å)", "energy_meV_per_magnetic_atom": -120}, {"order": "spins opposed in none of the Cr–Cr pairs at 2.62 Å, half at 2.74 Å and all at 3.58 Å", "energy_meV_per_magnetic_atom": -114}, {"order": "spins opposed in none of the Cr–Cr pairs at 2.62 Å, all at 2.74 Å and none at 3.58 Å", "energy_meV_per_magnetic_atom": -111}, {"order": "parallel spins on Cr with Ni opposed", "energy_meV_per_magnetic_atom": 0}]}, "ground_state": {"method": "r²SCAN", "program": "dft", "energy_above_hull_meV_per_atom": 107}, "notes_on_the_results": {"notes": ["By their coarse meshes of k-points, the list's energies can be several meV off.", "Spins are opposed in all of the Cr–Cr pairs at 2.65 Å and in all at 2.67 Å. The spins form alternating (1 1 −1) layers, 1.3 to 1.8 Å apart.", "This is the lowest state found from 19 collinear starts. The list's distances and energies, per Cr, are from rougher runs with fewer k-points, on the structure relaxed from parallel spins. With the two compared states relaxed and with the full k-points, this state lies 137 meV per Cr below the state whose large Cr spins are parallel. The list leaves out further states, from −87 up."]}}